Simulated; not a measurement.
{"formula": "Ti3Fe2Sn3", "space_group": "P-62m", "property": "plasma frequency and Fermi velocity", "method": {"name": "r²SCAN", "program": "The DFT code and BoltzTraP2 26.3.1", "known_error": "In our tests on 28 metals, its plasma frequencies missed the measured ones by 13% in the median and were mostly too high, most of all in the magnets Fe and FeSn, at 1.7 and 2.6 times the measured."}, "notes": ["BoltzTraP2 interpolated the bands from 198 irreducible k-points. The sums over the Fermi surface are at 300 K, without spin–orbit coupling. The plasma frequency is Drude's, unscreened. All electrons are taken to have one mean free path λ, which isn't calculated. Correlations that make electrons heavier are left out.", "These are the figures of the magnetic order that is given, and can change much with that order.", "The remaining notes are on the crystal's structure and ground state.", "r²SCAN puts the magnetic metals Cr, Fe and Co too low in energy beside many of their compounds, so one that has been made can seem unstable, most of all where that element is among its competing phases.", "r²SCAN can give a metal moments that are too large, or that the real one lacks, and can choose the wrong order."], "values": {"plasma_frequency_eV": 2.3, "rms_fermi_velocity_1e5_m_per_s": 3.24, "resistivity_times_mean_free_path_1e-16_ohm_m2": 30.9, "lowest_plasma_frequency_eV": 1.68, "highest_plasma_frequency_eV": 3.2, "resistivity_times_mean_free_path_along_best_axis_1e-16_ohm_m2": 16.6, "resistivity_times_mean_free_path_along_worst_axis_1e-16_ohm_m2": 54.6}, "structure": {"cell": {"a": 7.111, "c": 3.138}, "sites": [["Ti", "3f", 0.4027, 0, 0], ["Fe", "2d", "1/3", "2/3", 0.5], ["Sn", "3g", 0.7432, 0, 0.5]], "relaxed_in": "r²SCAN", "starting_structure": "a calculated one from the Alexandria database"}, "ground_state": {"method": "r²SCAN", "program": "dft", "energy_above_hull_meV_per_atom": 95, "magnetic_order": "antiferromagnetic"}, "notes_on_the_results": {"notes": ["The plasma frequency is 1.68 eV in the ab plane and 3.20 along c, with a root mean square of 2.30. On their own k-mesh, these sums have 0.33 states per eV and atom at the Fermi level.", "The resistivity times λ is 54.6 × 10⁻¹⁶ Ω m² in the ab plane and 16.6 along c, with a harmonic mean of 30.9."]}, "run_times": {"this_property": ["r²SCAN single point with band energies, 3 runs (8 atoms, 784 k-points, spin-polarised): from 13 s (bands at 72 k-points) to 56 s (bands at 320 k-points) on 16 vCPUs, summing to 85 s.", "BoltzTraP2, band interpolation and Boltzmann transport, 2 runs (8 atoms, 14 bands): 4 s (72 irreducible k-points) and 6 s (198 irreducible k-points) on 4 vCPUs (AMD EPYC).", "Together these used 23 vCPU-minutes."]}}